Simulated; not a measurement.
{"formula": "Ag2SnSe2", "space_group": "R-3m", "property": "optical response and colour of a metal", "method": {"name": "r²SCAN", "program": "dft", "known_error": "In our tests on 21 metals, its reflectance near 633 nm missed the measured one by 4 percentage points in the median, but by 19 to 28 in copper, TiN and AuAl₂, and in an earlier test by 38 in VN."}, "notes": ["The spectrum is that of independent particles, without local fields or spin–orbit coupling. The free electrons' damping isn't calculated, but taken as 0.1 eV. The transitions between bands are smeared by 0.1 eV, and their lifetimes, which would smooth peaks and dips, are left out.", "A reflectance is a flat surface's at normal incidence, and the colour is that of its mirror reflection in daylight. They and ε are means over polarisations. The film is free-standing and has that mean ε, and the sunlight is AM1.5G. The sphere is far smaller than the wavelength, and a value for a range is a mean over photon energy.", "r²SCAN puts the filled d bands of Ag too high, so any transitions from them begin too low, in a true metal by some tenths of an eV.", "The remaining notes are on the crystal's structure and ground state.", "r²SCAN puts Cu's and Ag's filled d levels too high, so such a compound's gap is typically 0.6 to 1.1 eV too narrow, and can close."], "caution": "Some of these results are doubtful; see the notes after them.", "structure": {"cell": {"a": 4.238, "c": 22.061}, "sites": [["Ag", "6c", 0, 0, 0.2009], ["Sn", "3a", 0, 0, 0], ["Se", "6c", 0, 0, 0.4119]], "relaxed_in": "r²SCAN", "starting_structure": "a calculated one from the Alexandria database"}, "values": {"unscreened_plasma_energy_of_free_electrons_eV": null, "polarisation_of_plasmon_and_onset": "none, as they are those of the mean ε", "lowest_plasmon_eV": null, "interband_onset_eV": null, "reflectance_percent": {"450 nm": 48, "550 nm": 45, "633 nm": 43, "650 nm": 42}, "permittivity_at_633_nm": {"ε1": 18, "ε2": 12}, "interband_ε2": {"0.5 eV": 15, "0.75 eV": 7.6, "1 eV": 9.5, "1.25 eV": 13, "1.5 eV": 11, "2 eV": 14, "3 eV": 21, "5 eV": 6.5}, "colour_CIELAB": {"L*": 73, "a*": 0, "b*": -4, "C*": 4}, "sunlight_absorbed_by_an_opaque_piece_percent": 56, "daylight_through_a_10_nm_film_percent": 26, "width_of_hyperbolic_range_eV": 0.0, "absorption_of_a_small_sphere_in_water_um2_per_um3": {"400 to 700 nm": 7.6, "700 to 1350 nm": 3.3}, "mean_interband_ε2_from_800_to_2500_nm": 11}, "ground_state": {"method": "r²SCAN", "program": "dft", "energy_above_hull_meV_per_atom": 89, "magnetic_order": "none"}, "notes_on_the_results": {"notes": ["In this method it is a semimetal, whose few free carriers depend on how the Fermi level is smeared. Their plasma energy comes out about 1.3 eV (1.3 across c and 1.2 along c), which is too rough to count as a value, and the plasmon gets none either.", "Up to 8 eV, the mean ε₂ of the transitions between bands has local peaks of 18 at 0.4 eV, 13 at 1.3 eV, 22 at 3.2 eV and 5.1 at 6.8 eV. It is already over 1 at 0.3 eV, the lowest energy that is looked at, so no onset is given.", "At 633 nm, depending on the polarisation, it reflects 40% across c and 49% along c, a contrast of 9 points.", "The absorption of a small sphere of it in water has no strong, clear peak between 0.5 and 5 eV, but rises to 83 μm² per μm³ by 5 eV. The sphere's plasmon needs ε₁ near −3.5 and a small ε₂.", "From 6.80 eV to 7.70 eV, ε₁ is negative for one polarisation and positive for another, and that is the widest of several such stretches. But to count as hyperbolic it has to be larger in size than ε₂ in both, and no such range is 0.05 eV wide. Within that stretch it comes nearest at 7.32 eV, where ε is −2.0 + 3.8i across c and 0.59 + 4.1i along c."]}, "run_times": {"this_property": ["r²SCAN single point with independent-particle optics (5 atoms, 500 k-points, 76 bands, k·p interpolation between the k-points): 35 s on 4 vCPUs (AMD EPYC)."]}}